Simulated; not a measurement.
{"formula": "Ga2Ge2O7", "space_group": "C2/m", "property": "large polarons", "method": {"name": "r²SCAN, by Fröhlich's model and Feynman's solution of it, from the band masses, the Born charges and the vibrations at Γ", "program": "dft", "known_error": "In our tests on six simple semiconductors and halides, the electrons' coupling lay within 20% of the value that follows from measurements in five (listed by Devreese, arXiv:cond-mat/0004497) and was half of it in CuCl (whose measured phonon we took from memory), and holes, edges of d or f bands and compounds of Pb, Bi or Po weren't tested."}, "notes": ["The remaining notes are on the crystal's structure and ground state.", "The gap in r²SCAN is typically 20 to 30% too narrow, by our tests."], "caution": "Some of these results are doubtful; see the notes after them.", "structure": {"cell": {"a": 6.114, "b": 8.454, "c": 4.888, "beta": 101.78}, "sites": [["Ga", "4g", 0, 0.309, 0], ["Ge", "4i", 0.2488, 0, 0.3944], ["O", "2c", 0, 0, 0.5], ["O", "4i", 0.4291, 0, 0.7354], ["O", "8j", 0.2362, 0.1771, 0.2017]], "relaxed_in": "r²SCAN", "starting_structure": "a calculated one from the Open Quantum Materials Database"}, "values": {"electron_frohlich_coupling": null, "electron_polaron_binding_meV": null, "electron_polaron_mass_m_e": null, "hole_frohlich_coupling": null, "hole_polaron_binding_meV": null, "hole_polaron_mass_m_e": null, "mean_longitudinal_polar_phonon_meV": null}, "ground_state": {"method": "r²SCAN", "program": "dft", "energy_above_hull_meV_per_atom": 82, "magnetic_order": "none"}, "notes_on_the_results": {"notes": ["A vibration at Γ is imaginary, at 69i cm⁻¹, so the crystal would distort. That vibration's kinetic energy is 75% O and 19% Ge. The model can't be solved with that vibration. ε∞, which doesn't depend on the vibrations, is 3.57.", "The remaining notes are on the crystal's structure and ground state.", "Another structure of this formula, one built by analogy in space group C2/c, lies 47 meV per atom below the crystal."]}, "run_times": {"this_property": ["r²SCAN DFPT Γ-point phonons, permittivity and Born charges with their ground state (11 atoms, 80 k-points, further k-points of its own for the field's response): 24 s on 16 vCPUs (Intel Xeon).", "r²SCAN single point with band energies, 5 runs (11 atoms, 80 k-points): from 7 s (bands at 1 k-point) to 17 s (bands at 105 k-points) on 4 vCPUs (Intel Xeon), summing to 51 s.", "r²SCAN single point with band energies (11 atoms, 80 k-points, bands at 197 k-points): 7 s on 16 vCPUs (Intel Xeon).", "Together these used 12 vCPU-minutes."]}}